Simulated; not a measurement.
{"formula": "CsCO2N5", "space_group": "C2/c", "property": "Bader charges", "method": {"name": "r²SCAN, with Bader's analysis of the density", "program": "our DFT code", "known_error": "In our tests on over 100 crystals, our DFT code's and VASP's mean charges of an element differed by 0.01 e in the median, and by about 0.3 e at most, in perchlorates, where our DFT code's match a calculation with all the electrons."}, "notes": ["Sites are numbered by element in the order of the structure's list, and are given only where an element's atoms differ by 0.05 e or more.", "A Bader charge is not an oxidation state: in a salt it's usually smaller, and in an alloy it also counts how the atoms share the space.", "Our own script averages the atoms' charges, and gives any maximum of the density on a bond between two like atoms of a non-metal or metalloid to those atoms.", "The remaining notes are on the crystal's structure and ground state.", "The gap in r²SCAN is typically 20 to 30% too narrow, by our tests."], "values": {"mean_charges_e": {"Cs": 0.92, "C": 1.42, "O": -0.5, "N": -0.27}, "charges_of_unlike_sites_e": {"N1": -0.15, "N2": -0.16, "N3": -0.68, "N4": -0.69, "N5": 0.34}, "mean_basin_volumes_Å3": {"Cs": 37.9, "C": 6.1, "O": 15.8, "N": 13.1}}, "structure": {"cell": {"a": 16.128, "b": 4.892, "c": 14.894, "beta": 105.41}, "sites": [["Cs", "8f", 0.1164, 0.0553, 0.3916], ["C", "8f", 0.1352, 0.3239, 0.1341], ["O", "8f", 0.1946, 0.0403, 0.7231], ["O", "8f", 0.245, 0.072, 0.107], ["N", "8f", 0.0355, 0.4104, 0.6388], ["N", "8f", 0.0691, 0.3326, 0.57], ["N", "8f", 0.0767, 0.3715, 0.1807], ["N", "8f", 0.1326, 0.501, 0.0655], ["N", "8f", 0.1953, 0.1044, 0.1564]], "relaxed_in": "r²SCAN", "starting_structure": "a measured one from the Crystallography Open Database"}, "ground_state": {"method": "r²SCAN", "program": "our DFT code", "energy_above_hull_meV_per_atom": 614, "magnetic_order": "none"}, "run_times": {"this_property": ["Our DFT code, r²SCAN single point with Bader charges (36 atoms, 80 k-points): 21 s on 16 vCPUs (AMD EPYC)."]}}